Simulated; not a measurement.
{"formula": "BiCr3(BO3)4", "space_group": "R32", "property": "surface energy and band edges", "of": {"face": "(1 0 -1 1)", "terminations": ["O, with O at 0.71 Å and B at 0.88 Å beneath it as cut", "O, with O at 0.10 Å and Cr at 0.49 Å beneath it as cut"]}, "method": {"name": "r²SCAN+U (U = 1 eV on Cr) on a slab, with HSE06 for the band edges that are marked so", "program": "dft", "known_error": "Magnets with a gap are untested, and on ten faces of other crystals ionisation energies were on average 0.8 eV too low in r²SCAN and 0.4 eV off in HSE06, and up to 1.7 and 1.1 too low. No slab in those tests had a U."}, "notes": ["The slab was started in the crystal's magnetic order, and no other was tried at the face.", "The band edges are the crystal's own, and leave out the face's states in the gap, which either side may hold.", "The moments are sizes, for each element's outermost atoms, however deep those lie. Each is within a sphere whose radius is about 0.4 of its atom's shortest bond, so a change in that bond at the face changes the value by that alone.", "The cut breaks 8.5 Cr–O (1.95 to 2.01 Å) and 2.8 Bi–O (2.40 Å) bonds per nm², for the two new faces together.", "The slab's two sides differ, so its energy and stress are their means, and any pair of numbers is in the order of the terminations.", "With a U, the d or f electrons at a face may have several states, and no other was sought.", "The slab is bare and stoichiometric. A learned potential (PET-OMat) chose its cut and starting positions, from which r²SCAN+U relaxed it, with its middle held. A reconstruction may have been missed.", "The remaining notes are on the crystal's structure and ground state.", "In our tests on oxides, the gap in r²SCAN with a U missed measured ones by 0.5 eV on average, and was about as often too wide as too narrow.", "With spin–orbit coupling a gap in r²SCAN+U is usually too narrow, so it needn't be nearer the real one than the gap without.", "r²SCAN+U can choose the wrong magnetic order, or give one to a crystal that really has none."], "caution": "Some of these results are doubtful; see the notes after them.", "structure": {"cell": {"a": 9.535, "c": 7.522}, "sites": [["Bi", "3a", 0, 0, 0], ["Cr", "9d", 0.5562, 0, 0], ["B", "3b", 0, 0, 0.5], ["B", "9e", 0.4431, 0, 0.5], ["O", "9e", 0.5879, 0, 0.5], ["O", "9e", 0.8552, 0, 0.5], ["O", "18f", 0.03, 0.218, 0.185]], "relaxed_in": "r²SCAN+U (U = 1 eV on Cr)", "starting_structure": "a calculated one from the Alexandria database", "slab": {"atoms": 60, "thickness_A": 16.7, "surface_cell": {"a": 6.05, "b": 6.05, "gamma": 104.0}}}, "values": {"mean_surface_energy_J_per_m2": 1.02, "ionisation_energy_eV": [6.44, 6.45], "electron_affinity_eV": [3.44, 3.46], "ionisation_energy_hse06_eV": [7.19, 7.24], "electron_affinity_hse06_eV": [2.87, 2.92], "filled_surface_states_above_valence_top_eV": 0.38, "empty_surface_states_below_conduction_bottom_eV": 0.96, "mean_tensile_surface_stress_averaged_over_directions_N_per_m": 1.5, "outer_atoms_move_out_from_slab_middle_A": [{"O": -0.06}, {"O": -0.11}], "moment_within_spheres_of_topmost_atoms_μB": [{"Cr": 2.39}, {"Cr": 2.36}], "their_moment_within_spheres_in_the_crystal_μB": [{"Cr": 2.43}, {"Cr": 2.43}]}, "ground_state": {"method": "r²SCAN+U", "program": "dft", "energy_above_hull_meV_per_atom": 7, "magnetic_order": "ferromagnetic"}, "notes_on_the_results": {"notes": ["The surface stress isn't converged with thickness: a thinner slab gives 1.7 N/m.", "The values leave out spin–orbit coupling, which takes the crystal's gap from 2.99 to 2.63 eV, and can move both band edges."]}, "run_times": {"this_property": ["The learned potential PET-OMat, first guess at the structure, which DFT may not use (20 atoms): 8 s on 4 vCPUs (AMD EPYC).", "The learned potential PET-OMat, screening and relaxations of candidate slabs, 5 runs: from 10 s (at most 96 atoms) to 22 min (at most 200 atoms, 7 faces) on 16 vCPUs (AMD EPYC), summing to 43 min.", "r²SCAN+U single point, 16 runs (spin-polarised, cell with vacuum): from 13 s (40 atoms, 4 k-points) to 4.8 min (160 atoms, 8 k-points) on 16 vCPUs (AMD EPYC), summing to 29 min.", "r²SCAN+U single point, 3 runs (20 atoms, spin-polarised): from 35 s (80 k-points) to 65 s (96 k-points) on 4 vCPUs (AMD EPYC), summing to 2.6 min.", "r²SCAN+U relaxation in a fixed cell, 8 runs (spin-polarised, cell with vacuum): from 44 s (40 atoms, 9 k-points, 6 steps) to 6.8 min (160 atoms, 6 k-points, 7 steps) on 16 vCPUs (AMD EPYC), summing to 25 min.", "r²SCAN+U single point with band energies, 4 runs (spin-polarised, cell with vacuum): from 1.8 min (60 atoms, 16 k-points, bands at 20 k-points) to 9.8 min (160 atoms, 8 k-points, bands at 17 k-points) on 16 vCPUs (AMD EPYC), summing to 24 min.", "r²SCAN+U single point with band energies (20 atoms, 54 k-points, bands at 1 k-point, spin-polarised): 19 s on 4 vCPUs (AMD EPYC).", "HSE06 single point with band energies (20 atoms, 54 k-points, bands at 4 k-points, spin-polarised): 73 s on 16 vCPUs (AMD EPYC).", "HSE06 single point, 4 runs (spin-polarised, cell with vacuum): from 39 s (40 atoms, 4 k-points) to 4.1 min (100 atoms, 2 k-points) on 16 vCPUs (AMD EPYC), summing to 11 min.", "Together these used 36 vCPU-hours.", "These runs were for 4 cuts of its faces together."]}}